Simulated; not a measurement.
{"formula": "NaZnPO4", "space_group": "P2_1/c", "property": "point defect", "of": {"defect": "Al on Zn's site"}, "method": {"name": "HSE06 supercell at one k-point, with the atoms held where r²SCAN left them after a search in PBEsol, and corrected for its size", "program": "VASP 6.6.1, with our DFT code for the band gap and the permittivities, and pydefect 0.10.1 for the correction"}, "notes": ["Charges from +1 to −1 were calculated, in a supercell of 112 atoms whose images lie 12.4 Å apart. There, at one mean-value k-point, away from Γ, VASP relaxed eleven defect structures with PBEsol, and then, with r²SCAN, the best at each charge that the defect held. A relaxation stops, often at its first step in the second functional, once it is predicted to gain under 4 meV more in the first or 8 meV in the second, and that gain is counted. One that runs out of steps may have up to 50 meV left. The size correction (after Kumagai and Oba) uses a static permittivity of 4.7 to 5.8 by axis.", "Only the nearest neighbours are listed, so longer bonds may be left out.", "The remaining notes are on the crystal's structure and ground state.", "The gap in r²SCAN is typically 20 to 30% too narrow, by our tests."], "caution": "Some of these results are doubtful; see the notes after them.", "values": {"host_band_gap_eV": 5.87, "stable_charges": [1, -1], "further_charges_may_be_stable": true, "transition_levels": [{"charges": "+1/-1", "above_valence_band_eV": 5.58, "below_conduction_band_eV": 0.29}]}, "structure": {"cell": {"a": 5.201, "b": 9.957, "c": 8.991, "beta": 124.95}, "sites": [["Na", "4e", 0.2007, 0.1164, 0.4841], ["Zn", "4e", 0.3019, 0.6699, 0.5068], ["P", "4e", 0.4202, 0.0983, 0.2195], ["O", "4e", 0.1126, 0.1265, 0.202], ["O", "4e", 0.3055, 0.6441, 0.087], ["O", "4e", 0.4164, 0.1745, 0.0701], ["O", "4e", 0.4724, 0.553, 0.714]], "relaxed_in": "r²SCAN", "starting_structure": "a calculated one from the Materials Project"}, "ground_state": {"method": "r²SCAN", "program": "our DFT code", "energy_above_hull_meV_per_atom": 0, "magnetic_order": "none"}, "notes_on_the_results": {"notes": ["VASP then ran HSE06 on two of the defect's structures and on the perfect cell, with the atoms held. Those are the states that were stable in r²SCAN or might become so, and the hybrid hasn't tested any other charge. The valence-band top is the perfect cell's highest level, moved by r²SCAN's step from its k-point to the true top, and the gap of 5.9 eV is HSE06's by our DFT code.", "As the Fermi level rises through the gap, the defect's charge goes from +1 to −1. (+1/−1) lies 5.58 eV above the valence-band top and 0.29 eV below the conduction-band bottom. It takes more than one electron at once, but there the charge 0 lies 0.05 eV higher by a hydrogen-like estimate, so near that a negative U isn't shown.", "Counting from the valence-band top, the study from r²SCAN's energies, in the same gap, has (+1/−1) at 5.44 eV.", "At a charge of +1, it has 4 O at 1.76 Å, where Zn had 4 O at 1.93 to 1.98 Å. At a charge of −1, it has 4 O at 1.85 to 1.92 Å, where Zn had 4 O at 1.93 to 1.98 Å, and lies 0.3 Å off the site, and one Zn atom has moved 1.6 Å towards the defect's site.", "At a charge of −1 the extra electrons spread widely from each of the search's usual starting structures that settled in PBEsol, whose conduction band lies too low. So four distorted starting structures were relaxed again at a k-point where that band lies 0.74 eV higher. The lowest structure that kept those electrons localised was relaxed in r²SCAN at the usual k-point, and kept them there too.", "HSE06 often makes so wide a gap too narrow, by a few tenths of an eV or, in the widest, by over 2 eV, so levels may lie further from one edge or both than is given, and one just inside the true gap may be missed.", "Another form of this crystal is 1 meV per atom lower, so this one may be unstable to a distortion that this supercell can't hold."], "on_the_method": {"known_error": "Twenty donors' levels were 0.13 eV from measured ones on average, but the eight deeper than 0.1 eV were 0.3 off and the worst 1.2."}}, "run_times": {"this_property": ["Our DFT code, r²SCAN single point (28 atoms, 24 k-points): 13 s on 4 vCPUs (AMD EPYC).", "Our DFT code, HSE06 single point with band energies (28 atoms, 12 k-points, bands at 2 k-points): 97 s on 16 vCPUs (AMD EPYC).", "Our DFT code, r²SCAN single point with band energies (28 atoms, 72 k-points, bands at 4 k-points): 10 s on 16 vCPUs (AMD EPYC).", "Our DFT code, r²SCAN DFPT Γ-point phonons, permittivity and Born charges with their ground state (28 atoms, 24 k-points, further k-points of its own for the field's response): 45 s on 16 vCPUs (AMD EPYC).", "pydefect, finite-size charge corrections, 13 runs: 2 to 3 s each on 4 vCPUs (AMD EPYC), summing to 31 s.", "Its runs, timed or not, include those on the perfect crystal, and the semilocal search for the defect's structures."]}}